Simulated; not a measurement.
{"formula": "Ti3O5(OH)2", "space_group": "C2/m", "property": "relaxed structure and ground state", "method": {"name": "PBE0", "program": "dft", "in_general": "The crystal is relaxed with density functional theory in a plane-wave PAW code, using PBE0, a hybrid functional with a quarter of exact exchange, with spin. DFT starts from a learned potential's guess (PET-MAD or PET-OMat) where that lies near the starting structure, and from the starting structure too where the guess goes far. A few collinear magnetic orders are tried wherever a moment survives, and the relaxation keeps the starting symmetry unless such an order lowers it. All this is at 0 K, for perfectly ordered crystals, without zero-point energy, spin–orbit coupling, a Hubbard U or long-range dispersion forces. Here r²SCAN relaxes each crystal first and searches its magnetic orders. PBE0 then relaxes it again on a coarser k-mesh, and its energy is corrected to the usual mesh by the change that r²SCAN shows between the two. In HSE06, where we tested it, that leaves an error of about 2 meV per atom in an insulator, and up to 20 in a metal. Where both functionals give a crystal no moments and a gap of over 0.15 eV, and r²SCAN shows that the coarser mesh displaces its structure, that is corrected in the same way."}, "structure": {"cell": {"a": 16.282, "b": 3.727, "c": 9.406, "beta": 99.66}, "sites": [["Ti", "4i", 0.1265, 0, 0.3441], ["Ti", "4i", 0.1761, 0, 0.0116], ["Ti", "4i", 0.2294, 0, 0.7137], ["O", "4i", 0.0201, 0, 0.35], ["O", "4i", 0.0842, 0, 0.111], ["O", "4i", 0.137, 0, 0.8274], ["O", "4i", 0.1719, 0, 0.5416], ["O", "4i", 0.2395, 0, 0.2463], ["O", "4i", 0.2923, 0, 0.9572], ["O", "4i", 0.3441, 0, 0.6727], ["H", "4i", 0.0247, 0, 0.0975], ["H", "4i", 0.0377, 0, 0.6971]], "relaxed_in": "PBE0", "starting_structure": "a calculated one from the Materials Project", "before_relaxation": {"space_group": "C2/m", "cell": {"a": 16.74, "b": 3.778, "c": 9.507, "beta": 100.28}, "sites": [["Ti", "4i", 0.1271, 0, 0.3397], ["Ti", "4i", 0.1771, 0, 0.007], ["Ti", "4i", 0.2311, 0, 0.7113], ["O", "4i", 0.0217, 0, 0.3448], ["O", "4i", 0.0868, 0, 0.1059], ["O", "4i", 0.1393, 0, 0.8204], ["O", "4i", 0.1746, 0, 0.5368], ["O", "4i", 0.2386, 0, 0.2476], ["O", "4i", 0.2925, 0, 0.9601], ["O", "4i", 0.3452, 0, 0.6755], ["H", "4i", 0.0282, 0, 0.0948], ["H", "4i", 0.037, 0, 0.6942]]}}, "values": {"volume_Å3_per_atom": 11.72, "density_g_per_cm3": 3.04, "band_gap_eV": 5.67, "least_direct_gap_eV": 5.73, "magnetic_order": "none"}, "notes_on_the_results": {"notes": ["Relaxed Ti₃O₅(OH)₂: space group C2/m, 24 atoms in the primitive cell, 11.72 Å³ per atom, 3.04 g/cm³", "Neighbours: Ti1 has 6 O (4 at 1.74 to 1.94 and 2 at 2.18 to 2.19 Å) [TiO₆ octahedron, uneven bonds, angles 74 to 105°]. Ti2 has 6 O at 1.74 to 2.27 Å [TiO₆ octahedron, uneven bonds, angles 78 to 108°]. Ti3 has 6 O (1 at 1.73, 4 at 1.95 to 1.99 and 1 at 2.35 Å) [TiO₆ octahedron, uneven bonds, angles 74 to 105°]. O1 has 1 H at 0.97 Å and 1 Ti at 1.74 Å. O2 has 1 H at 0.96 Å and 2 Ti at 1.89 and 2.18 Å (Ti–O–Ti 111°). O3 has 2 Ti at 1.74 and 1.99 Å (111° apart). O4 has 2 Ti at 1.73 and 1.88 Å (171° apart). O5 has 4 Ti (2 at 1.95, 1 at 2.19 and 1 at 2.27 Å, the nearest two 146° apart). O6 has 4 Ti (2 at 1.94, 1 at 2.04 and 1 at 2.35 Å). O7 has 3 Ti (2 at 1.94 and 1 at 1.97 Å). H1 has 1 O at 0.96 Å, and faces 1 O at 2.41 Å (O–H···O 134°). H2 has 1 O at 0.97 Å, and faces 1 O at 1.86 Å (O–H···O 166°). The shortest Ti–Ti distance is 3.07 Å.", "The strongest bonds, judged by their lengths, form layers, and the shortest contact between those is O–H at 1.86 Å. Between atoms other than H it is O–O at 2.81 Å.", "DFT ends in this structure both from the starting structure and from a learned potential's guess. Those two relaxations were in r²SCAN, from whose result PBE0 went on.", "Formation energy: −2.614 eV per atom, from ω-Ti (space group P6/mmm; PBE0 puts this form 12 meV per atom lower than hcp Ti), O₂ molecules and H₂ molecules.", "Magnetism: no moments.", "r²SCAN had relaxed the crystal to 11.62 Å³ per atom.", "Band gap (PBE0): 5.67 eV, indirect, from a point near k = (0.96, 0.36, −0.04) to the zone-boundary point k = (1, 0, 0). The least direct gap is 5.73 eV, at a point near k = (0.19, 0, 0.34). On this structure r²SCAN's gap is 3.65 eV, and its least direct gap is 3.71 eV. Here k is in the reciprocal axes of the conventional cell."]}, "run_times": {"this_calculation": ["r²SCAN single point, 3 runs (24 atoms): from 5 s (15 k-points) to 10 s (36 k-points, spin-polarised) on 4 vCPUs (AMD EPYC), summing to 25 s.", "r²SCAN single point (24 atoms, 144 k-points): 6 s on 16 vCPUs (AMD EPYC).", "r²SCAN relaxation, 4 runs (24 atoms): from 6 s (24 k-points, 5 steps) to 13 s (36 k-points, 11 steps) on 16 vCPUs (AMD EPYC), summing to 34 s.", "PBE0 relaxation (24 atoms, 15 k-points, 8 steps): 56 s on 16 vCPUs (AMD EPYC).", "r²SCAN single point with band energies, 2 runs (24 atoms, 36 k-points): 6 s (bands at 61 k-points) and 6 s (bands at 32 k-points) on 16 vCPUs.", "PBE0 single point with band energies (24 atoms, 25 k-points, bands at 6 k-points): 22 s on 16 vCPUs (AMD EPYC).", "Together these used 36 vCPU-minutes."]}}